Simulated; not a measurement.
{"film": "amorphous In–Zn oxide (In:Zn = 1:2)", "defect": "one added H", "series": "Added H atoms in amorphous In–Zn oxide (In:Zn = 1:2), from site to site", "method": "Plane-wave PAW DFT in our DFT code, at the one k-point (¼, ¼, ¼) and at the film's own fixed lattice. r²SCAN found the structures, with the middle of a smooth cutoff at 330 eV in the searches and then at 540 eV. HSE06, DD-PBE0 and HISS are single points at those structures, at 510 eV. DD-PBE0 has 1/ε∞ = 0.249 of exact exchange, by the film's calculated ε∞, and HISS is a double range-separated hybrid. An even number of electrons was relaxed without spin, and then tested for a lower magnetic state in r²SCAN, but in the hybrids only at saddles with a narrow gap. \"HSE06, relaxed\" is no single point, but has each structure converged again in HSE06. At each charge DFT relaxed starting structures about the site, and for a full shell that stayed there a learned potential proposed more. The lowest form at the site was taken, which needn't be the lowest in the cell. Where hops were searched, it then settled, step by step, into any lower minimum that it reaches with its electrons kept, either over less than 0.2 eV or, if that minimum is no hop away, by a way no higher than its lowest hop. Values are for the settled form unless they say otherwise. H was searched throughout one sphere, of radius 3.5 Å about an O, so its forms lie at different places. At +1 it's a hydroxyl. At −1 it was searched as H⁻ on metal, and separately as a hydroxyl beside two electrons that metals trap within 4.2 Å of the H, and a level takes the lower of those in each method unless it says otherwise. That second search mostly began by drawing two metals together as the O between them made way. It had no learned potential, hops or settling, so how fast its form arises is unknown, and charge 0 wasn't started from it. A hop moves an O or H by over 1.5 Å to another site, or changes what an H is bonded to. It keeps any trapped electrons at every minimum and saddle on its way, and in r²SCAN has a barrier back of at least 0.15 eV. Its barrier is r²SCAN's highest saddle over the start, with no zero-point energy or correction for images. Where it has several, those within 0.1 eV of that one were tested too, and some lower ones, as where its prefactor is large. Its rate adds the waiting time over any of them that lengthens the wait by a quarter or more in some method. An untested one may still be the slowest. A rate is along that one way, and counts no time in any minimum but the start. A hop's end may fall further. A single hop may be undone, so these aren't the activation energies of diffusion. Climbing-image nudged elastic bands (NEBs) ran towards the likeliest neighbouring minima. A saddle was sought at each hump, and any that converged was relaxed down both sides, until saddles, or NEBs with no hump, joined the two ends, or a few rounds had run. The lowest hops found are given, with each sort of end in turn. Rates are from harmonic transition-state theory with quantum modes and no thermal expansion, times Skodje and Truhlar's tunnelling factor for a parabolic barrier. A prefactor is one saddle's rate divided by exp(−barrier/kT), so it includes the zero-point energy, which the barrier leaves out. Every method's rate has r²SCAN's prefactor, in which any other mode within 15 cm⁻¹ of zero counts as 15. The modes are the whole cell's, at the lower cutoff. Structures and charges are r²SCAN's. In, Ga and Zn count as bonded to O within 2.65, 2.35 and 2.5 Å, and to H within 2.45, 2.2 and 2.25. A bond to O is broken or made if it passes that by 0.15 Å on both sides. Coordinates are in Å from the O, the vacant site, the H or the middle of two H.", "film's_making": "The film is modelled by 7 cubic, periodic and stoichiometric cells of 156 atoms, with no surface and no hydrogen of their own. A learned potential cooled each from a melt, at 10 K/ps from 1,900 to 700 K, at no pressure. 1 more of this film's cells was dropped for beginning to crystallise. r²SCAN relaxed the cells to zero pressure, though a cube keeps a shear stress of about 1 GPa, and aged them: it put a vacancy (neutral, and +2) or a proton at each O, or a hydride beside each metal atom, relaxed, undid that and relaxed again, and kept any form that was over 0.04 eV lower with no O–O or metal–metal bond. A wider search can still find lower ones. A sputtered or ALD film isn't made so, and its structure may differ.", "known_errors": "At 34 sites r²SCAN's search was repeated with twice the effort and another seed. Of their 50 lowest barriers, 37 stayed within 0.05 eV. The rest moved by a median of 24%, and three several-fold, mostly as the defect began in another form. At the full cutoff and with opposite finite differences, 12 hops' r²SCAN prefactors moved by 0.08 of a decade (root mean square; 20%), but the harmonic approximation itself wasn't tested. Converged again in cells eight times as large, in r²SCAN at the lower cutoff, 61 barriers moved by 0.10 eV (root mean square; 12% of their mean), and most where the defect rearranges the film widely. Nine more had saddles whose filled level lay over r²SCAN's conduction edge or within 0.3 eV of it, and at least four of those ionised. Even with their electrons kept at the defect, the nine fell by 25% on average (17% in HSE06 at those structures), and two by over 75%. At the same structures, 31 r²SCAN barriers differed in VASP by 0.05 eV (root mean square; 6%). Against the RPA at the same structures, 36 barriers of defects with H were on average 12% lower in r²SCAN, and 7 to 8% in HSE06 and DD-PBE0, while HISS's scattered by 12%. For 24 of bare vacancies, the root mean square difference was 5% in HSE06 and DD-PBE0, 10% in r²SCAN and 14% in HISS. ", "lab_check": "We found no measurement of single hops in a film, or of H⁻'s, so only H⁺'s long-range diffusion was tested. For H⁺ in crystalline In₂O₃, HSE06's diffusivity at 450 °C was 6 times the measured one, within our bar of 30 times, but its activation energy was 44% (0.21 eV) too high, which misses our bar of 25%. In amorphous InGaZnO₄, HSE06's diffusivity (a geometric mean of eight cells) was off from four measured ones by a factor of 12 (from the logarithms' root mean square), within the bar of 30, being about 12 times too low at 100 °C and 19 times too high at 400. Its activation energy was 54% (0.44 eV) over the slope through those four, which misses the bar of 25%, and the other methods' were 46 to 68% over. The search was widened after the first comparison, in which HSE06 had a factor of 14 and 61%. The four are from one study, by way of a later paper's figure, of films rich in H whose ratio we took to be 1:1:1, and don't lie on one line: deuterium's slope up to 200 °C is 0.89 eV, and H's from 300 °C is 1.29. In crystalline ZnO, where we set no bar as measured slopes disagree, HSE06's diffusivity at 300 °C was about 85 times two measured ones, which traps may lower. Models of films' anneals and transistors' drift that were built on like calculations have missed their tests against measurements.", "cell": {"atoms": "In24 Zn48 O84", "side_Å": 12.48, "film's_density_g/cm³": 6.17}, "site": "cell 4, site 146, an O that was chosen at random, apart from its cell's others", "charges": [{"charge": "+1", "start": {"hydrogen_is": "a hydroxyl", "hydrogen": [{"nearest_O_Å": 0.989, "next_O_Å": 1.89, "between_those_O_Å": 2.86, "nearest_O's_metals": "Zn at 2.11 Å (5 O), Zn at 2.13 Å (4 O), In at 2.32 Å (5 O)", "Bader_charge_e": 0.6}]}, "search": "17 relaxations at neighbouring places, 24 NEBs and 32 saddles, after pooling with another search in this cell", "hops": [{"hop": "the proton moves to another O", "saddles_on_the_way": 2, "at_the_highest": "H turns on its O", "H_moves_Å": [4.42], "film's_change": {"furthest_move": "Zn by 1.14 Å", "move_over_0.5_Å": "3 Zn and 1 O", "bonds_broken": "3 Zn–O", "bonds_made": "1 In–O and 1 Zn–O"}, "saddle": {"its_unstable_mode_moves_most": "H", "hydrogen": [{"nearest_O_Å": 0.975, "next_O_Å": 2.34, "between_those_O_Å": 3.08, "nearest_O's_metals": "Zn at 1.97 Å (4 O), Zn at 2.04 Å (4 O), In at 2.54 Å (6 O)", "Bader_charge_e": 0.56}], "atoms_within_3.5_Å_of_the_moving_H_xyz": "H 0.00 0.00 0.00; O -0.02 0.87 0.45; Zn -0.23 -0.27 -2.22; Zn 1.88 0.94 0.95; Zn -1.47 0.32 1.76; O 1.15 -1.98 0.45; O -1.19 -1.85 -1.53; O -1.44 1.32 -1.88; O 1.72 -0.43 -2.45; O -0.78 -1.27 2.77; In -0.82 2.99 -0.70; O -3.12 0.00 0.76; Zn -2.91 -1.15 -0.90; Zn 0.37 -3.13 -0.93; O 1.45 1.32 2.79; O 3.48 0.14 0.24", "imaginary_wavenumber_cm⁻¹": 152}, "end": {"hydrogen_is": "a hydroxyl", "hydrogen": [{"nearest_O_Å": 0.982, "next_O_Å": 1.71, "between_those_O_Å": 2.58, "nearest_O's_metals": "Zn at 1.98 Å (4 O), Zn at 2.01 Å (4 O), In at 2.45 Å (6 O)", "Bader_charge_e": 0.59}]}, "end_over_the_start_eV": {"r²SCAN": 0.48, "HSE06": 0.53, "DD-PBE0": 0.53, "HISS": 0.62, "HSE06, relaxed": 0.51}, "barrier_eV": {"r²SCAN": 0.81, "HSE06": 0.89, "DD-PBE0": 0.89, "HISS": 0.97, "HSE06, relaxed": 0.88}, "barrier's_range_across_methods": {"eV": 0.16, "percent_of_their_mean": 19}, "zero-point_change_eV": -0.01, "rates": {"100 °C": {"prefactor_THz": 18.0, "log10_of_the_rate_per_second": {"r²SCAN": 2.3, "HSE06": 1.3, "DD-PBE0": 1.2, "HISS": 0.1, "HSE06, relaxed": 1.3}, "range_in_decades": 2.2, "H's_rate_over_D's": 1.1}, "250 °C": {"prefactor_THz": 18.0, "log10_of_the_rate_per_second": {"r²SCAN": 5.5, "HSE06": 4.7, "DD-PBE0": 4.7, "HISS": 3.9, "HSE06, relaxed": 4.7}, "range_in_decades": 1.6, "H's_rate_over_D's": 1.1}, "400 °C": {"prefactor_THz": 18.0, "log10_of_the_rate_per_second": {"r²SCAN": 7.2, "HSE06": 6.6, "DD-PBE0": 6.6, "HISS": 6.0, "HSE06, relaxed": 6.6}, "range_in_decades": 1.2, "H's_rate_over_D's": 1.1}}}, {"hop": "the proton moves to another O", "saddles_on_the_way": 2, "H_moves_Å": [2.7], "film's_change": {"furthest_move": "Zn by 1.12 Å", "move_over_0.5_Å": "2 Zn and 1 O", "bonds_broken": "2 Zn–O", "bonds_made": "1 Zn–O"}, "saddle": {"its_unstable_mode_moves_most": "H", "hydrogen": [{"nearest_O_Å": 1.169, "next_O_Å": 1.28, "between_those_O_Å": 2.45, "nearest_O's_metals": "Zn at 1.97 Å (4 O), Zn at 2.00 Å (4 O), Zn at 2.06 Å (4 O)", "Bader_charge_e": 0.61}], "atoms_within_3.5_Å_of_the_moving_H_xyz": "H 0.00 0.00 0.00; O 0.35 0.44 -1.02; O -0.28 -0.44 1.17; Zn 1.50 1.85 -0.25; Zn -1.33 -1.99 0.49; Zn 1.68 -0.60 1.77; Zn -0.14 1.41 2.15; Zn 0.47 -1.24 -2.21; Zn -2.41 0.97 0.14; O 1.78 1.36 1.62; O -0.96 -2.27 -1.52; Zn -0.55 1.12 -2.68; O -3.06 -0.77 -0.11; O -1.90 2.09 1.65", "imaginary_wavenumber_cm⁻¹": 631}, "end": {"hydrogen_is": "a hydroxyl", "hydrogen": [{"nearest_O_Å": 0.972, "next_O_Å": 2.28, "between_those_O_Å": 3.19, "nearest_O's_metals": "Zn at 2.03 Å (4 O), Zn at 2.05 Å (4 O), Zn at 2.16 Å (4 O)", "Bader_charge_e": 0.56}]}, "end_over_the_start_eV": {"r²SCAN": 0.74, "HSE06": 0.83, "DD-PBE0": 0.83, "HISS": 0.86, "HSE06, relaxed": 0.82}, "barrier_eV": {"r²SCAN": 0.95, "HSE06": 1.0, "DD-PBE0": 1.0, "HISS": 1.04, "HSE06, relaxed": 0.99}, "barrier's_range_across_methods": {"eV": 0.09, "percent_of_their_mean": 9}, "zero-point_change_eV": -0.1, "rates": {"100 °C": {"prefactor_THz": 210.0, "log10_of_the_rate_per_second": {"r²SCAN": 1.4, "HSE06": 0.9, "DD-PBE0": 0.8, "HISS": 0.3, "HSE06, relaxed": 0.9}, "range_in_decades": 1.2, "H's_rate_over_D's": 3.8}, "250 °C": {"prefactor_THz": 82.0, "log10_of_the_rate_per_second": {"r²SCAN": 4.7, "HSE06": 4.3, "DD-PBE0": 4.2, "HISS": 3.9, "HSE06, relaxed": 4.3}, "range_in_decades": 0.8, "H's_rate_over_D's": 2.6}, "400 °C": {"prefactor_THz": 49.0, "log10_of_the_rate_per_second": {"r²SCAN": 6.6, "HSE06": 6.2, "DD-PBE0": 6.2, "HISS": 5.9, "HSE06, relaxed": 6.3}, "range_in_decades": 0.7, "H's_rate_over_D's": 2.1}}}, {"hop": "the proton moves to another O", "saddles_on_the_way": 2, "H_moves_Å": [3.53], "film's_change": {"furthest_move": "Zn by 1.27 Å", "move_over_0.5_Å": "3 Zn", "bonds_broken": "3 Zn–O", "bonds_made": "2 Zn–O"}, "saddle": {"its_unstable_mode_moves_most": "H", "hydrogen": [{"nearest_O_Å": 1.228, "next_O_Å": 1.25, "between_those_O_Å": 2.42, "nearest_O's_metals": "Zn at 2.00 Å (4 O), Zn at 2.03 Å (5 O), In at 2.18 Å (5 O)", "Bader_charge_e": 0.6}], "atoms_within_3.5_Å_of_the_moving_H_xyz": "H 0.00 0.00 0.00; O 1.02 -0.44 0.53; O -0.97 -0.01 -0.79; Zn 0.37 -1.81 -0.82; Zn -0.16 1.57 -1.64; In -0.02 -1.49 2.14; O -0.06 2.68 0.33; O -0.79 -2.68 0.57; Zn -1.34 2.01 1.69; O -0.81 0.35 2.81; Zn -2.86 0.53 -0.68; Zn 3.00 -0.15 0.61; O 1.71 1.19 -2.24; Zn 1.74 2.59 0.93; O 0.68 -1.81 -2.77", "imaginary_wavenumber_cm⁻¹": 1154}, "end": {"hydrogen_is": "a hydroxyl", "hydrogen": [{"nearest_O_Å": 0.975, "next_O_Å": 2.01, "between_those_O_Å": 2.97, "nearest_O's_metals": "Zn at 2.02 Å (4 O), Zn at 2.03 Å (4 O), In at 2.40 Å (6 O)", "Bader_charge_e": 0.57}]}, "end_over_the_start_eV": {"r²SCAN": 0.55, "HSE06": 0.57, "DD-PBE0": 0.57, "HISS": 0.56, "HSE06, relaxed": 0.56}, "barrier_eV": {"r²SCAN": 1.02, "HSE06": 1.07, "DD-PBE0": 1.08, "HISS": 1.23, "HSE06, relaxed": 1.07}, "barrier's_range_across_methods": {"eV": 0.22, "percent_of_their_mean": 20}, "zero-point_change_eV": -0.13, "rates": {"100 °C": {"prefactor_THz": 2900.0, "log10_of_the_rate_per_second": {"r²SCAN": 1.7, "HSE06": 1.0, "DD-PBE0": 0.8, "HISS": -1.2, "HSE06, relaxed": 1.0}, "range_in_decades": 2.9, "H's_rate_over_D's": 6.2}, "250 °C": {"prefactor_THz": 630.0, "log10_of_the_rate_per_second": {"r²SCAN": 5.0, "HSE06": 4.5, "DD-PBE0": 4.4, "HISS": 2.9, "HSE06, relaxed": 4.5}, "range_in_decades": 2.1, "H's_rate_over_D's": 3.3}, "400 °C": {"prefactor_THz": 310.0, "log10_of_the_rate_per_second": {"r²SCAN": 6.9, "HSE06": 6.5, "DD-PBE0": 6.4, "HISS": 5.3, "HSE06, relaxed": 6.5}, "range_in_decades": 1.6, "H's_rate_over_D's": 2.5}}}]}, {"charge": "−1", "start": {"hydrogen_is": "H on metal", "hydrogen": [{"nearest_O_Å": 2.547, "its_metals": "Zn at 1.64 Å (4 O), In at 1.83 Å (4 O)", "Bader_charge_e": -0.42}]}, "search": "22 relaxations at neighbouring places, 15 NEBs and 21 saddles", "ionising": "It can give electrons to the conduction band, as it becomes a hydroxyl. In r²SCAN the lowest such way found has its top 0.94 eV over the start. That is only an upper bound, and has no rate, since the band lies well over its true edge at this k-point.", "hops": [{"hop": "H moves among the metals", "saddles_on_the_way": 2, "H_moves_Å": [3.18], "film's_change": {"furthest_move": "O by 1.48 Å", "move_over_0.5_Å": "4 O", "bonds_broken": "2 In–O and 1 Zn–O", "bonds_made": "3 In–O"}, "saddle": {"its_unstable_mode_moves_most": "O", "hydrogen": [{"nearest_O_Å": 2.304, "its_metals": "Zn at 1.78 Å (4 O), In at 1.83 Å (4 O), Zn at 2.20 Å (4 O)", "Bader_charge_e": -0.41}], "moving_O's_metals": "Zn at 1.90 Å (4 O), Zn at 1.99 Å (4 O), In at 2.16 Å (6 O)", "atoms_within_3.5_Å_of_the_moving_O_xyz": "O 0.00 0.00 0.00; Zn -0.59 1.43 1.10; Zn -0.53 -1.89 0.33; In 1.09 -0.33 -1.84; O 1.07 -2.27 -0.98; H 0.78 -2.27 1.47; In 0.98 -0.83 2.57; O 2.23 1.49 -1.32; O -2.47 -1.73 -0.17; Zn 3.00 0.66 0.43; O 0.17 1.06 2.93; O -2.61 1.38 1.31; O 2.82 -1.03 1.38; O 0.12 0.98 -3.19; Zn -1.74 1.14 -2.66; Zn -3.45 0.18 -0.12", "imaginary_wavenumber_cm⁻¹": 69}, "end": {"hydrogen_is": "H on metal", "hydrogen": [{"nearest_O_Å": 2.433, "its_metals": "Zn at 1.69 Å (5 O), Zn at 1.75 Å (4 O)", "Bader_charge_e": -0.44}]}, "end_over_the_start_eV": {"r²SCAN": 0.59, "HSE06": 0.67, "DD-PBE0": 0.67, "HISS": 0.77}, "barrier_eV": {"r²SCAN": 0.8, "HSE06": 0.8, "DD-PBE0": 0.8, "HISS": 0.86, "HSE06, relaxed": 0.8}, "barrier's_range_across_methods": {"eV": 0.06, "percent_of_their_mean": 8}, "zero-point_change_eV": 0.0, "rates": {"100 °C": {"prefactor_THz": 3.9, "log10_of_the_rate_per_second": {"r²SCAN": 1.9, "HSE06": 1.8, "DD-PBE0": 1.7, "HISS": 1.0, "HSE06, relaxed": 1.8}, "range_in_decades": 0.9, "H's_rate_over_D's": 1.1}, "250 °C": {"prefactor_THz": 3.8, "log10_of_the_rate_per_second": {"r²SCAN": 4.9, "HSE06": 4.9, "DD-PBE0": 4.8, "HISS": 4.3, "HSE06, relaxed": 4.9}, "range_in_decades": 0.6, "H's_rate_over_D's": 1.1}, "400 °C": {"prefactor_THz": 3.7, "log10_of_the_rate_per_second": {"r²SCAN": 6.6, "HSE06": 6.6, "DD-PBE0": 6.6, "HISS": 6.1, "HSE06, relaxed": 6.6}, "range_in_decades": 0.5, "H's_rate_over_D's": 1.1}}, "notes": ["At the end, relaxing in HSE06 led to another structure, with a move of 0.7 Å, so that has no value."]}, {"hop": "from H on metal to a hydroxyl", "saddles_on_the_way": 2, "H_moves_Å": [2.24], "film's_change": {"furthest_move": "O by 0.75 Å", "move_over_0.5_Å": "2 O", "bonds_broken": "1 In–O", "bonds_made": "1 In–O"}, "saddle": {"its_unstable_mode_moves_most": "H", "hydrogen": [{"nearest_O_Å": 1.447, "next_O_Å": 2.6, "between_those_O_Å": 3.03, "nearest_O's_metals": "Zn at 2.01 Å (4 O), In at 2.19 Å (6 O), Zn at 2.20 Å (5 O)", "its_metals": "Zn at 1.68 Å (3 O), Zn at 1.96 Å (4 O), In at 2.20 Å (4 O)", "Bader_charge_e": -0.07}], "atoms_within_3.5_Å_of_the_moving_H_xyz": "H 0.00 0.00 0.00; O -0.34 0.78 -1.17; Zn -0.44 -1.62 -0.08; Zn -0.53 1.81 0.55; In 0.89 -0.44 1.96; O 1.11 -1.86 -1.44; In 1.17 -0.04 -2.54; O -2.33 -1.51 -0.63; O 0.18 1.53 2.41; O 2.74 -0.82 0.83; O -2.54 1.69 0.81; Zn 3.07 0.87 -0.14; O -0.66 -3.29 0.73; Zn -3.36 0.52 -0.64; O 2.34 1.73 -1.89", "imaginary_wavenumber_cm⁻¹": 1205}, "end": {"hydrogen_is": "a hydroxyl", "hydrogen": [{"nearest_O_Å": 0.974, "next_O_Å": 1.97, "between_those_O_Å": 2.93, "nearest_O's_metals": "Zn at 2.07 Å (4 O), Zn at 2.23 Å (5 O), In at 2.30 Å (6 O)", "Bader_charge_e": 0.55}], "trapped_electrons": {"of_the_highest_filled_level": "In with 4 O has 16% (and gains 0.56 e), Zn with 3 O has 15% (and gains 0.33 e)", "closest_of_those_metals": "In–Zn at 2.59 Å, against 2.96 in the perfect film"}}, "end_over_the_start_eV": {"r²SCAN": -0.28, "HSE06": -0.26, "DD-PBE0": -0.25, "HISS": -0.04, "HSE06, relaxed": -0.28}, "barrier_eV": {"r²SCAN": 0.8, "HSE06": 0.92, "DD-PBE0": 0.92, "HISS": 1.15, "HSE06, relaxed": 0.91}, "barrier's_range_across_methods": {"eV": 0.35, "percent_of_their_mean": 37}, "zero-point_change_eV": -0.08, "rates": {"100 °C": {"prefactor_THz": 250.0, "log10_of_the_rate_per_second": {"HSE06": 2.0, "DD-PBE0": 1.9, "HISS": -1.1, "HSE06, relaxed": 2.1}, "range_in_decades": 3.2, "H's_rate_over_D's": 3.8}, "250 °C": {"prefactor_THz": 83.0, "log10_of_the_rate_per_second": {"HSE06": 5.1, "DD-PBE0": 5.0, "HISS": 2.9, "HSE06, relaxed": 5.2}, "range_in_decades": 2.3, "H's_rate_over_D's": 2.2}, "400 °C": {"prefactor_THz": 54.0, "log10_of_the_rate_per_second": {"HSE06": 6.9, "DD-PBE0": 6.8, "HISS": 5.1, "HSE06, relaxed": 6.9}, "range_in_decades": 1.8, "H's_rate_over_D's": 1.8}}, "notes": ["At the saddle, in r²SCAN, the highest filled level lies over the conduction edge or within 0.3 eV of it, so in a larger cell the band may take its electrons.", "At the end, in r²SCAN and HSE06, the highest filled level lies over the conduction edge or within 0.3 eV of it, so in a larger cell the band may take its electrons."]}]}], "note_on_the_runs": "A run of rough relaxations has up to four, with the time of all and the steps of the longest.", "run_times": ["rough r²SCAN relaxations of a search, in our DFT code, 11 runs (157 atoms): 114 to 1,141 s each on 4 vCPUs (AMD EPYC, Intel Xeon).", "rough r²SCAN bands, with their saddles and descents, in our DFT code, 31 runs (157 atoms): 151 to 7,588 s each on 8 vCPUs (AMD EPYC, Intel Xeon).", "rough r²SCAN bands, with their saddles and descents, in our DFT code, 8 runs (157 atoms): 205 to 2,869 s each on 4 vCPUs (AMD EPYC, Intel Xeon).", "a rough r²SCAN saddle and its descents, in our DFT code (157 atoms): 524 s on 4 vCPUs (AMD EPYC 9755).", "r²SCAN saddle search and single point, in our DFT code, 6 runs (157 atoms): 157 to 367 s each on 8 vCPUs (AMD EPYC, AMD EPYC 9755, Intel Xeon).", "single points in HSE06, DD-PBE0, HISS, with the search for lower states, in our DFT code (157 atoms): 37 s on one H100.", "HSE06 saddle search and single point, in our DFT code (157 atoms): 33 s on one H100.", "r²SCAN relaxation and single point, in our DFT code, 5 runs (157 atoms): 175 to 269 s each on 8 vCPUs (Intel Xeon).", "single points in HSE06, DD-PBE0, HISS, with the search for lower states, in our DFT code, 9 runs (157 atoms): 643 to 2,474 s each on 16 vCPUs (AMD EPYC, Intel Xeon).", "HSE06 relaxation and single point, in our DFT code, 5 runs (157 atoms): 326 to 1,350 s each on 16 vCPUs (AMD EPYC, Intel Xeon).", "the whole cell's rough r²SCAN force constants, by finite differences, in our DFT code, 5 runs (157 atoms): 12,505 to 25,424 s each on 4 vCPUs (AMD EPYC, Intel Xeon).", "the whole cell's rough r²SCAN force constants, by finite differences, in our DFT code, 2 runs (157 atoms): 150 to 158 s each on one H100.", "HSE06 saddle search and single point, in our DFT code, 4 runs (157 atoms): 550 to 1,277 s each on 16 vCPUs (AMD EPYC, Intel Xeon)."]}